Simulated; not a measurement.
{"formula": "SrLa2Ga4", "space_group": "Immm", "property": "electric field gradients and quadrupole couplings", "method": {"name": "r²SCAN", "program": "dft", "known_error": "In our tests on 74 crystals, 83 quadrupole couplings of various elements lay typically 10% from the measured ones, and within 25% four times in five, though small ones can be far off."}, "notes": ["The gradients are for atoms at rest. Vzz is the tensor's principal value of largest size. A coupling is the size of eQVzz/h, for the isotope's tabulated quadrupole moment Q (Stone, IAEA, INDC(NDS)-0833, 2021). A site's number counts its element's sites in the structure's order."], "caution": "Some of these results are doubtful; see the notes after them.", "values": {"sites": {"Sr": {"Vzz_1e21_V_per_m2": -0.63, "asymmetry": 0.41, "isotope": "87Sr", "quadrupole_coupling_size_MHz": 4.68, "highest_NQR_line_MHz": 0.768}, "La": {"Vzz_1e21_V_per_m2": 1.15, "asymmetry": 0.23, "isotope": "139La", "quadrupole_coupling_size_MHz": 5.71, "highest_NQR_line_MHz": 1.22}, "Ga1": {"Vzz_1e21_V_per_m2": -3.12, "asymmetry": 0.62, "Vzz_axis": "along c (towards a neighbouring Ga)", "isotope": "69Ga", "quadrupole_coupling_size_MHz": 12.9, "highest_NQR_line_MHz": 6.85}, "Ga2": {"Vzz_1e21_V_per_m2": -1.06, "asymmetry": 0.17, "Vzz_axis": "along b", "isotope": "69Ga", "quadrupole_coupling_size_MHz": 4.39, "highest_NQR_line_MHz": 2.2}}}, "structure": {"cell": {"a": 4.283, "b": 4.664, "c": 18.921}, "sites": [["Sr", "2a", 0, 0, 0], ["La", "4j", 0.5, 0, 0.1828], ["Ga", "4i", 0, 0, 0.4342], ["Ga", "4j", 0.5, 0, 0.3582]], "relaxed_in": "r²SCAN", "starting_structure": "a calculated one from the Alexandria database"}, "ground_state": {"method": "r²SCAN", "program": "dft", "energy_above_hull_meV_per_atom": 62, "magnetic_order": "none"}, "notes_on_the_results": {"notes": ["By Löwdin's projections, Ga1's p orbital along the axis of Vzz holds 0.76 electrons, and the two across it 0.75 each on average; Ga2's p orbital along the axis of Vzz holds 0.85 electrons, and the two across it 0.79 each on average. These counts move charge from anions to cations, so they compare only between sites with like neighbours, and to about 0.03 electron. In our tests an imbalance of under 0.2 electron followed the gradient poorly.", "At Sr and La, a coarser mesh of k-points may change the gradient by up to a quarter, or by 0.04 × 10²¹ V/m² where it is small."]}, "run_times": {"this_property": ["r²SCAN single point with electric field gradients, 2 runs (7 atoms): 14 s (1,125 k-points) and 23 s (2,352 k-points) on 16 vCPUs (AMD EPYC).", "r²SCAN single point (7 atoms, 512 k-points): 38 s on 4 vCPUs (AMD EPYC).", "Together these used 12 vCPU-minutes."]}}